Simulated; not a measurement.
{"property": "core-level binding energies and their shifts (XPS)", "surface": "bare NiSi(010), in the setting Pnma, whose b is the shortest axis", "species": "Si2Cl6 (hexachlorodisilane), after a reaction on the surface. It is split into Cl4Si2 (bonded to the surface's Ni and Si) and 2 × Cl (bonded to the surface's Si). Within the adsorbate 2 Si–Cl bonds opened. Within the slab 4 Ni–Si bonds opened.", "structure_from": "r²SCAN+rVV10 in our DFT code relaxed it, after a search with a learned potential. That search was for the whole adsorbate and met this product on the way, so other products may lie lower, and the barrier to it wasn't calculated. In that functional it lies at -2.79 eV from the clean slab and the free adsorbate.", "series": ["Core levels of the products of the adsorption of Si2Cl6 on bare silicides and aluminides, changing the compound"], "slab": "The slab was cut from the bulk crystal, with 5 atomic layers. The lowest 2 are held at the bulk's places. Here its cell has 40 Ni, 42 Si and 6 Cl in all, on 1.13 nm², which makes 0.89 of the added species per nm². This five-layer slab takes a (1×2) distortion of up to 0.5 Å, which is calculated and not a measured one, and an adsorbate can change it. The clean face is metastable, as a rearranged form of a slab of 80 atoms lies about 0.1 eV lower in r²SCAN+rVV10.", "definition": "A binding energy is the energy that takes one electron out of that atom's core shell, with the other electrons relaxed and the nuclei held, as in the main line of an X-ray photoelectron spectrum (XPS). It counts from the Fermi level. For a shift from a gas, the clean face's work function is added. A shift is this line less the other, so that a positive one is a higher binding energy. Its initial-state part is the change in the depth of the shell's Kohn–Sham level without a hole, and its final-state part is the rest, which is negative where the hole is better screened. Satellites, multiplets and vibrations are left out.", "method": "Plane-wave PAW DFT in VASP 6.6.1, in r²SCAN, RPBE and PBEsol, all on that one structure, with a cutoff of 450 eV, real-space projectors, Gaussian smearing of 0.15 eV, a shifted 3×3 mesh, and the Coulomb kernel cut off across the vacuum. The PAW files are Ni, Si_GW and Cl_GW. Each energy is the difference of two self-consistent total energies, with and without the hole (ΔSCF). The hole is spherical and has no spin, and the rest of the core is frozen. The runs have no spin. The electron goes to the Fermi level. Our own classical correction, for a charge and its mirror image with the calculated dipole, takes out the repulsion of the hole's periodic images. Charges are Bader's, from critic2, and count the hole's own. They're only a rough guide to a shift, since a hole makes its atom's basin swell, and the border between two atoms of one element moves easily. So a species' gain of Bader electrons overstates what the hole draws from the slab, most of all where its atom is bonded to the surface. A bond here is a distance within about 0.4 Å of the sum of two covalent radii.", "scale": "The calculation gives only differences, so each functional is made to match one measured line of each element, which no shift depends on: Si 2p3/2 at 107.1 eV in SiH4 gas (our estimate from the 107.3 eV that Ozaki et al., 2016 give for Si 2p, which we take for the doublet's centre); Cl 2p3/2 at 207.39 eV in HCl gas (as given by Beach, 1985); Ni 2p3/2 at 852.8 eV from the Fermi level in NiAl (as given by Hsu et al., 1988).", "known_errors": "Our lab check was on faces of metals, clean and with atoms or small molecules. r²SCAN missed 19 measured shifts of the substrate's own top atoms by 0.07 eV on average, or 20% of their mean size (RPBE by 0.06 eV and PBEsol by 0.06 eV), and by 0.1 at most, and had the right sign in 15 of the 15 of 0.2 eV or more. It missed 34 binding energies by 0.20 eV on average, or 0.05% (RPBE by 0.26 eV and PBEsol by 0.27 eV), and by 0.7 at most. In a change of those from one species or surface to another it missed by 0.29 eV, or 23% of the changes' mean size. That met our own marks. It had no case like this one, with such a species on this sort of substrate, so these values' errors may be larger. The scale of Ni is set in a metallic crystal, and carries over to other materials less well. On such scales r²SCAN's binding energies of gases were off from measurements by -0.1 to +0.1 eV for Sn, -1.2 to -0.3 eV for Ti, -1.1 to -0.3 eV for Cr, +0.3 to +0.4 eV for Fe and +0.2 to +0.9 eV for Co (at most 0.3%), and no other element was tested. A distance between such a line and another element's has that error too, and shifts between like compounds should be surer. On the molecules by which we chose the PAW files, r²SCAN's shifts differed on average from those of all-electron PySCF, whose whole core relaxes, by 0.18 eV for Si (7%; 6 molecules; 0.11 eV in the final-state part alone), 0.09 eV for Cl (3%; 7 molecules; 0.03 eV in the final-state part alone) and 0.08 eV for Ni (8%; 3 molecules; 0.23 eV in the final-state part alone). In tests on Al, Cu or Ru, a line moved by 0.02 eV on average and 0.07 at most with the holes twice as far apart, at the same coverage (6 holes, in PBEsol); by 0.01 eV on average and 0.02 at most with a finer k-mesh (6 holes, in PBEsol); by 0.04 eV on average and 0.14 at most with a cutoff of 600 eV and exact projectors (6 holes, in r²SCAN). At the top of a tall species the holes' distance moved one by 0.11 eV. No thicker slab of a metal was tested. No shift of a surface species from a free molecule was checked against measurements, and such a one also has the error of the face's vacuum level. The lines are for this coverage, and include the field of the species in the other cells. In three PBEsol tests outside metals, a quarter of the coverage moved a line by 0.14 to 0.37 eV, or 14 to 27% of the species' change to the vacuum level. A line also depends on its structure: bonds 0.02 Å shorter moved one molecule's Hf 4f by 0.22 eV.", "not_calculated": "The lines of 1 further sort of atom in or beside the species.", "substrate": {"about": "Its own lines are of a hole in a supercell of 96 atoms of the bulk crystal, at the slab's calculated lattice. The scales' crystals have lattices of their own, so even a pure metal's line can differ a little from the one that sets its scale.", "binding_energy_eV": {"Ni 2p3/2": {"r²SCAN": 853.74, "RPBE": 853.68, "PBEsol": 853.66}, "Si 2p3/2": {"r²SCAN": 99.57, "RPBE": 99.68, "PBEsol": 99.77}}, "clean_face's_work_function_eV": {"r²SCAN": 4.72, "RPBE": 4.54, "PBEsol": 4.73}, "work_function_with_the_species_in_r²SCAN_eV": 5.09}, "lines": [{"line": "Si 2p3/2", "atom": "Si1", "which_is": "Si in Cl4Si2, bonded to 2 Cl and Si, and to Ni of the surface", "atoms_like_it_with_itself": 1, "bond_lengths_ang": {"Cl": [2.07, 2.13], "Si": [2.37], "surface Ni": [2.2]}, "height_over_the_clean_face's_outermost_heavy_atom_ang": 2.1, "binding_energy_eV": {"r²SCAN": 100.69, "RPBE": 100.68, "PBEsol": 100.74}, "shifts": [{"from": "the substrate's own line", "eV": {"r²SCAN": 1.12, "RPBE": 1.0, "PBEsol": 0.97}, "initial-state_part_in_r²SCAN_eV": 0.79, "final-state_part_in_r²SCAN_eV": 0.33}, {"from": "free Si2Cl6's Si bonded to 3 Cl and Si", "eV": {"r²SCAN": -3.77, "RPBE": -3.74, "PBEsol": -3.58}, "initial-state_part_in_r²SCAN_eV": -1.08, "final-state_part_in_r²SCAN_eV": -2.69}], "in_r²SCAN": {"bader_charge_without_and_with_the_hole_e": [1.6, 0.59], "species'_gain_of_bader_electrons_with_the_hole": 1.19, "correction_for_the_hole's_images_already_included_eV": -0.01}}, {"line": "Cl 2p3/2", "atom": "Cl2", "which_is": "Cl, bonded to Si of the surface", "atoms_like_it_with_itself": 2, "bond_lengths_ang": {"surface Si": [2.14]}, "height_over_the_clean_face's_outermost_heavy_atom_ang": 1.8, "binding_energy_eV": {"r²SCAN": 198.59, "RPBE": 198.59, "PBEsol": 198.64}, "shifts": [{"from": "free Si2Cl6's Cl bonded to Si", "eV": {"r²SCAN": -3.15, "RPBE": -3.2, "PBEsol": -3.05}, "initial-state_part_in_r²SCAN_eV": -0.46, "final-state_part_in_r²SCAN_eV": -2.69}], "in_r²SCAN": {"bader_charge_without_and_with_the_hole_e": [-0.74, -0.1], "species'_gain_of_bader_electrons_with_the_hole": 0.52, "range_of_the_like_atoms'_initial-state_shifts_from_this_one_eV": [0.0, 0.13], "correction_for_the_hole's_images_already_included_eV": -0.01}}, {"line": "Si 2p3/2", "atom": "Si3", "which_is": "Si in Cl4Si2, bonded to 2 Cl and Si, and to Si of the surface", "atoms_like_it_with_itself": 1, "bond_lengths_ang": {"Cl": [2.05, 2.27], "Si": [2.37], "surface Si": [2.36]}, "height_over_the_clean_face's_outermost_heavy_atom_ang": 2.1, "binding_energy_eV": {"r²SCAN": 100.92, "RPBE": 100.88, "PBEsol": 100.94}, "shifts": [{"from": "the substrate's own line", "eV": {"r²SCAN": 1.35, "RPBE": 1.2, "PBEsol": 1.17}, "initial-state_part_in_r²SCAN_eV": 0.93, "final-state_part_in_r²SCAN_eV": 0.42}, {"from": "free Si2Cl6's Si bonded to 3 Cl and Si", "eV": {"r²SCAN": -3.55, "RPBE": -3.54, "PBEsol": -3.38}, "initial-state_part_in_r²SCAN_eV": -0.93, "final-state_part_in_r²SCAN_eV": -2.62}], "in_r²SCAN": {"bader_charge_without_and_with_the_hole_e": [0.97, 0.22], "species'_gain_of_bader_electrons_with_the_hole": 1.1, "correction_for_the_hole's_images_already_included_eV": -0.01}}, {"line": "Cl 2p3/2", "atom": "Cl4", "which_is": "Cl in Cl4Si2, bonded to Si, and to Si of the surface", "atoms_like_it_with_itself": 1, "bond_lengths_ang": {"Si": [2.27], "surface Si": [2.35]}, "height_over_the_clean_face's_outermost_heavy_atom_ang": 2.1, "binding_energy_eV": {"r²SCAN": 199.52, "RPBE": 199.47, "PBEsol": 199.5}, "shifts": [{"from": "free Si2Cl6's Cl bonded to Si", "eV": {"r²SCAN": -2.22, "RPBE": -2.32, "PBEsol": -2.19}, "initial-state_part_in_r²SCAN_eV": 0.53, "final-state_part_in_r²SCAN_eV": -2.75}], "in_r²SCAN": {"bader_charge_without_and_with_the_hole_e": [-0.74, -0.12], "species'_gain_of_bader_electrons_with_the_hole": 0.67, "correction_for_the_hole's_images_already_included_eV": -0.01}}, {"line": "Cl 2p3/2", "atom": "Cl5", "which_is": "Cl in Cl4Si2, bonded to Si, and to Ni of the surface", "atoms_like_it_with_itself": 1, "bond_lengths_ang": {"Si": [2.13], "surface Ni": [2.54]}, "height_over_the_clean_face's_outermost_heavy_atom_ang": 2.6, "binding_energy_eV": {"r²SCAN": 199.04, "RPBE": 199.04, "PBEsol": 199.07}, "shifts": [{"from": "free Si2Cl6's Cl bonded to Si", "eV": {"r²SCAN": -2.69, "RPBE": -2.75, "PBEsol": -2.62}, "initial-state_part_in_r²SCAN_eV": -0.21, "final-state_part_in_r²SCAN_eV": -2.48}], "in_r²SCAN": {"bader_charge_without_and_with_the_hole_e": [-0.71, -0.08], "species'_gain_of_bader_electrons_with_the_hole": 0.77, "correction_for_the_hole's_images_already_included_eV": -0.02}}, {"line": "Cl 2p3/2", "atom": "Cl6", "which_is": "Cl in Cl4Si2, bonded to Si", "atoms_like_it_with_itself": 2, "bond_lengths_ang": {"Si": [2.07]}, "height_over_the_clean_face's_outermost_heavy_atom_ang": 3.6, "binding_energy_eV": {"r²SCAN": 198.93, "RPBE": 198.92, "PBEsol": 198.92}, "shifts": [{"from": "free Si2Cl6's Cl bonded to Si", "eV": {"r²SCAN": -2.81, "RPBE": -2.88, "PBEsol": -2.77}, "initial-state_part_in_r²SCAN_eV": -0.72, "final-state_part_in_r²SCAN_eV": -2.09}], "in_r²SCAN": {"bader_charge_without_and_with_the_hole_e": [-0.74, -0.05], "species'_gain_of_bader_electrons_with_the_hole": 0.85, "range_of_the_like_atoms'_initial-state_shifts_from_this_one_eV": [0.0, 0.33], "correction_for_the_hole's_images_already_included_eV": -0.06}}, {"line": "Ni 2p3/2", "atom": "Ni7", "which_is": "surface Ni bonded to 4 Si, and to Si of the species", "atoms_like_it_with_itself": 1, "bond_lengths_ang": {"Si": [2.22, 2.25, 2.26, 2.29], "species Si": [2.2]}, "height_over_the_clean_face's_outermost_heavy_atom_ang": 0.0, "binding_energy_eV": {"r²SCAN": 853.72, "RPBE": 853.66, "PBEsol": 853.63}, "shifts": [{"from": "the substrate's own line", "eV": {"r²SCAN": -0.02, "RPBE": -0.02, "PBEsol": -0.04}, "initial-state_part_in_r²SCAN_eV": -0.04, "final-state_part_in_r²SCAN_eV": 0.02}], "in_r²SCAN": {"bader_charge_without_and_with_the_hole_e": [-0.76, -0.32], "correction_for_the_hole's_images_already_included_eV": 0.0}}, {"line": "Si 2p3/2", "atom": "Si8", "which_is": "surface Si bonded to 4 Ni and Si, and to Cl of the species", "atoms_like_it_with_itself": 2, "bond_lengths_ang": {"Ni": [2.22, 2.27, 2.32, 2.35], "Si": [2.55], "species Cl": [2.35]}, "height_over_the_clean_face's_outermost_heavy_atom_ang": 0.0, "binding_energy_eV": {"r²SCAN": 99.8, "RPBE": 99.87, "PBEsol": 99.97}, "shifts": [{"from": "the substrate's own line", "eV": {"r²SCAN": 0.23, "RPBE": 0.19, "PBEsol": 0.21}, "initial-state_part_in_r²SCAN_eV": 0.27, "final-state_part_in_r²SCAN_eV": -0.04}], "in_r²SCAN": {"bader_charge_without_and_with_the_hole_e": [0.77, -0.03], "range_of_the_like_atoms'_initial-state_shifts_from_this_one_eV": [0.0, 0.16], "correction_for_the_hole's_images_already_included_eV": 0.0}}, {"line": "Ni 2p3/2", "atom": "Ni9", "which_is": "surface Ni bonded to 4 Si, and to Cl of the species", "atoms_like_it_with_itself": 1, "bond_lengths_ang": {"Si": [2.23, 2.32, 2.34, 2.35], "species Cl": [2.54]}, "height_over_the_clean_face's_outermost_heavy_atom_ang": 0.1, "binding_energy_eV": {"r²SCAN": 852.82, "RPBE": 852.79, "PBEsol": 852.8}, "shifts": [{"from": "the substrate's own line", "eV": {"r²SCAN": -0.92, "RPBE": -0.88, "PBEsol": -0.87}, "initial-state_part_in_r²SCAN_eV": -0.86, "final-state_part_in_r²SCAN_eV": -0.06}], "in_r²SCAN": {"bader_charge_without_and_with_the_hole_e": [-0.29, 0.07], "correction_for_the_hole's_images_already_included_eV": 0.0}}, {"line": "Si 2p3/2", "atom": "Si10", "which_is": "surface Si bonded to 4 Ni and Si, and to Si of the species", "atoms_like_it_with_itself": 1, "bond_lengths_ang": {"Ni": [2.27, 2.28, 2.35, 2.37], "Si": [2.53], "species Si": [2.36]}, "height_over_the_clean_face's_outermost_heavy_atom_ang": 0.1, "binding_energy_eV": {"r²SCAN": 98.97, "RPBE": 99.1, "PBEsol": 99.21}, "shifts": [{"from": "the substrate's own line", "eV": {"r²SCAN": -0.59, "RPBE": -0.58, "PBEsol": -0.55}, "initial-state_part_in_r²SCAN_eV": -0.58, "final-state_part_in_r²SCAN_eV": -0.01}], "in_r²SCAN": {"bader_charge_without_and_with_the_hole_e": [0.53, -0.62], "correction_for_the_hole's_images_already_included_eV": 0.0}}], "agreement_of_the_functionals": {"shifts_whose_sign_they_agree_on": 11, "shifts_whose_sign_they_disagree_on": 0, "other_shifts_within_0.1_eV_of_zero_in_one_or_more": 1, "their_mean_span": "0.11 eV, or 6% of the shifts' mean size"}, "clean_face's_top_atoms'_binding_energies_in_r²SCAN_eV": ["Si bonded to 4 Ni and Si, 0.0 Å deep: 98.99", "Ni bonded to 4 Si, 0.0 Å deep: 852.90", "Si bonded to 5 Ni, 0.0 Å deep: 99.49", "Ni bonded to 5 Si, 0.1 Å deep: 852.82", "Ni bonded to 6 Si, 1.4 Å deep: 853.49", "Si bonded to 6 Ni and Si, 1.7 Å deep: 99.35", "Ni bonded to 6 Si, 2.0 Å deep: 853.55"], "structure": {"about": "In Å, with z along the outward normal. The atoms with lines are numbered, and the rest of the species and the slab's nearest atoms follow.", "cell_ang": [[10.179, 0.0, 0.0], [0.0, 11.095, 0.0], [0.0, 0.0, 21.0]], "atoms": ["Si1 0.00 0.00 0.00", "Cl2 0.00 -3.47 -0.26", "Si3 0.08 2.36 0.07", "Cl4 2.35 2.31 0.00", "Cl5 -1.89 -0.82 0.55", "Cl6 1.23 -0.67 1.52", "Ni7 0.59 -0.23 -2.11", "Si8 2.30 1.19 -2.06", "Ni9 -1.94 -0.75 -1.99", "Si10 -0.27 3.43 -2.00", "Cl -0.15 3.50 1.76", "Cl -2.87 2.30 -0.06", "Si -0.22 -2.33 -2.06", "Si -2.87 1.38 -2.00", "Si -1.00 0.48 -3.60", "Si 1.59 -1.45 -3.71", "Ni -2.01 4.88 -2.13", "Ni 3.19 -0.89 -2.21", "Ni 0.61 5.52 -2.20", "Ni 3.24 2.62 -3.63", "Si -3.45 -1.37 -3.66", "Ni -1.82 2.66 -3.59", "Ni 0.71 1.98 -3.60", "Si 1.56 4.13 -3.62", "Si 4.16 0.48 -3.66", "Ni -4.50 -0.18 -2.16", "Ni -1.81 -2.88 -3.63", "Si 2.42 6.90 -2.21", "Ni 0.62 -0.10 -5.29", "Si -0.98 6.05 -3.68", "Si 2.30 1.42 -5.34", "Si -0.23 3.21 -5.33", "Ni -1.91 -0.77 -5.34", "Si 4.87 3.41 -2.14", "Si -2.87 -4.09 -2.04", "Ni 3.17 4.81 -2.22"]}, "run_times": ["the ground state of a slab in VASP, in PBEsol and then RPBE and then r²SCAN (88 atoms): 2,223 s on 16 vCPUs (AMD EPYC).", "a core hole of a slab in VASP, in PBEsol and then RPBE and then r²SCAN, 10 runs (88 atoms): 1,173 to 1,978 s each on 16 vCPUs (AMD EPYC, Intel Xeon)."]}